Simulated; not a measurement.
{"formula": "La2Nb2O5S2", "space_group": "I4/mmm", "property": "magnetic ground state among collinear orders", "method": {"name": "r²SCAN", "program": "dft", "known_error": "On oxides and halides that come out as metals without a U in our tests, it told rightly whether a magnet has a net moment or is an antiferromagnet in 25 of 44, and gave moments to 32 of 38 that have no magnetic order. Its competing phases and elements may have used any of our builds. Put on one zero, their energies agreed within 0.13 meV per atom in nine of ten, but about one magnetic run in fifty ended in another state."}, "notes": ["The moments are spins alone, and a site's is that within a sphere whose radius is about 0.4 of its atom's shortest bond.", "A label such as O1 counts that element's sites, in the structure's order.", "Without a U, r²SCAN can turn an insulating oxide or halide with moments into a metal.", "r²SCAN can give a metal moments that are too large, or that the real one lacks, and can choose the wrong order."], "caution": "Some of these results are doubtful; see the notes after them.", "values": {"magnetic_order": "antiferromagnetic", "kind_of_order_is_decided_in_this_method": false, "net_moment_μB_per_formula_unit": 0.0, "site_moments_μB": {"Nb": [0.29, -0.29], "O1": [0.06, -0.06]}, "list_of_orders": [{"order": "the ground state's order (spins opposed in none of the Nb–Nb pairs at 4.07 Å and all at 8.18 Å)", "energy_meV_per_magnetic_atom": -0.2}, {"order": "parallel spins", "energy_meV_per_magnetic_atom": 0}, {"order": "spins opposed in half of the Nb–Nb pairs at 4.07 Å and half at 8.18 Å", "energy_meV_per_magnetic_atom": 18.8}, {"order": "spins opposed in all of the Nb–Nb pairs at 4.07 Å and half at 8.18 Å", "energy_meV_per_magnetic_atom": 44}]}, "structure": {"cell": {"a": 4.068, "c": 22.856}, "sites": [["La", "4e", 0, 0, 0.3351], ["Nb", "4e", 0, 0, 0.0826], ["O", "2a", 0, 0, 0], ["O", "8g", 0, 0.5, 0.0958], ["S", "4e", 0, 0, 0.2016]], "relaxed_in": "r²SCAN", "starting_structure": "a calculated one from the Alexandria database"}, "ground_state": {"method": "r²SCAN", "program": "dft", "energy_above_hull_meV_per_atom": 93}, "notes_on_the_results": {"notes": ["By their coarse meshes of k-points, the list's energies can be several meV off.", "The magnetic order is undecided, since the lowest states are too close to rank with confidence. One of them has a net moment of 1.4 μB per formula unit, and the values are for another. Spins are parallel out to 8.14 Å, and opposed in all of the Nb–Nb pairs at 8.18 Å and in none at 8.97 Å. The spins form (001) layers 3.8 to 7.7 Å apart, two up and two down. The pairs that O bridges at over 140° are Nb–O–Nb at 3.77 Å (180°) and 4.07 Å (163°), all parallel.", "This is the lowest state found from nine collinear starts. The list's distances and energies, per Nb, are from rougher runs with fewer k-points, on the structure relaxed from parallel spins. With the full k-points, and relaxed only where that promised a gain, this state lies 0.6 meV per Nb below parallel spins. Relaxing this order promised next to no gain, so its structure is the one to which the parallel start relaxed. The list leaves out the state without moments, which lies at +61."]}}